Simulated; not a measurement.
{"series": "Guests put into the same voids of amorphous TaC, in which only the guest changes", "guest": "Ga", "host": "amorphous TaC", "what": "One extra Ga atom, put in turn into each cell's roomiest void and the roomiest that lies 4.5 Å or more from that, and the lowest way that was found out of the place in which it comes to rest. That can be the site of a host atom, which it has pushed away. These are single hops, often uphill or with neighbours moving too, and not a path across the film.", "method": "Plane-wave PAW DFT in our DFT code, in neutral cells at the host's own lattice, with a Gaussian smearing of 0.1 eV and no vibrational terms. r²SCAN relaxed the atoms to about 0.025 eV/Å, and ran climbing-image elastic bands to 0.06, at the one k-point (¼, ¼, ¼) and without the program's default test that a top has only one unstable direction. Its energies are single points with a search for lower electronic states, on a shifted 2×2×2 mesh, with a smooth cutoff centred on 510 eV, and are extrapolated to no smearing. PBEsol and RPBE have the same structures, scaled to the host's volume in that functional, with no relaxation or search of their own, so a very low barrier can come out negative. They start from r²SCAN's state, or for a foreign guest from V to Ni afresh, with a moment on it.", "search": "The learned potential PET-MAD-S 1.6 let the guest fall, up to six times, to any lower state that it found within 2 Å or behind a barrier under 0.3 eV. It then pulled it in up to 16 directions until it rested in a well 2 Å or more away, and relaxed up to six of those paths. r²SCAN ran up to four of the lowest. From r²SCAN's start, another learned potential then made bands to up to 32 points around the guest, and r²SCAN ran up to three of the lowest. Where r²SCAN met a lower start, both searches proposed again from there, for up to six rounds in all. r²SCAN's lowest band from the last start that moves the guest 1.8 Å or more is given, with any that ends in a well preferred. In 1 of the voids a like guest's result pointed to a much lower path or site, so its path, or its whole structure with this guest in its place, was tried too, with more rounds from any lower start. ", "definitions": "The solution energy is the cell's with the guest, less the host's and that of an atom of the guest's element. Where the host relaxed to a lower state once the guest was taken out, that state is the reference (host_settled_by_eV). The barrier is the path's top over its start, and the top over the element is the sum of those two. Any settling of the glass along the path counts in its top and end. Where the guest's resting place includes the chief moves of a still lower state, which the same cell reached once a guest was taken out in another run, that one is the reference (host_settled_in_another_run_by_eV). An element's reference is its crystal, relaxed in each functional: orthorhombic (α) Ga. A rate is (kT/h) exp(−barrier/kT), with that prefactor assumed, for a guest that is already at the start. It ignores the hop back, and so is no rate of diffusion. Neighbours lie within 0.45 Å of the sum of the two covalent radii. Charges and volumes are Bader's, and are null where the program warned of unstable basins at or beside the guest, and for Be, whose charges proved erratic. Moments are Hirshfeld's, and in a host that is otherwise no magnet a small one on the cell alone may be an artefact. atoms_near lists those within 3.6 Å of the guest, by their x, y and z from it in Å. band is at the one k-point, and gives each image's distance of the guest from its start in Å, and its energy in eV. Of the other bands, an unfinished one was usually stopped as too high, so its top is no saddle, and one to no well ends under 0.05 eV below its top. band's_warnings are the program's own codes. estimated_change_at_a_relaxed_volume_eV comes from the pressures and the bulk modulus, and isn't included in any value.", "lab_check": "This missed its check. It rests on three loose measurements of Cu's activation energy, with a mark of 25% on average. The last probably includes the energy of solution, and our mean top over the element is 58% under it. We found no value that we could use for amorphous Ta–N, Ta–Si–N, Ti–Si–N, W–N or a carbide. In 32 scored cases in metallic glasses the same barrier was on average 53% off, and too low in all. So these single hops' barriers and rates shouldn't be taken for those of long-range diffusion. No solution energy was checked.", "known_errors": "Sites differ, so in nitrides and carbides a case's mean solution energy has a standard error of about 0.24 eV (34% of its typical size), and its mean barrier one of 0.23 eV (18%). In other hosts those are 0.16 eV (26%) and 0.18 eV (16%). A missed path leaves a barrier too high, and a missed site leaves a solution energy too high and usually its barrier too low. A settling of the glass that no run exposed counts as binding, and leaves a solution energy too low. The later rounds of the search lowered the first round's top by over 0.1 eV in 161 of 791 voids. In 5% of hops the motion across the top is chiefly the host's, so the barrier of the guest's own step may differ. In 15 cases, a search twice as hard from another seed moved 90 solution energies by a mean of 0.24 eV (31% of their mean size): 22 down and 14 up by over 0.1 eV, and at worst by 2.0. It moved 88 barriers by a mean of 0.29 eV (22% of their mean size): 22 down and 24 up by over 0.1 eV, and at worst by 2.5. It moved those 15 cases' mean barriers by a mean of 0.16 eV (12% of their mean size). Going from the one k-point to the mesh moved 1309 barriers of voids and vacancies by a mean of 0.05 eV (5% of their mean size), and a 3×3×3 mesh then moved 16 voids' barriers by a mean of 0.02 eV (1% of their mean size). VASP's r²SCAN, on the same structures, differed from 23 barriers by a mean of 0.005 eV (0.5% of their mean size). The test of a top's order left 13 voids' barriers unchanged, 12 of them in metallic glasses. Three more, in trial cells of nitrides, gave no comparison, as the repeat found a lower start. No larger cell was tried.", "the_host": {"cells": "3 periodic cells with no surface, chosen from four or five for a low energy and no strong Bragg peak, though so small a cell can be partly ordered or demixed. Learned potentials quenched them from the melt (NEP89, under 1 GPa, at about 800 K/ps; PET-MAD-S 1.6 at about 400 K/ps). The learned PET-MAD-S 1.6 annealed each briefly and kept whichever of 440 or more local disturbances, swaps of unlike atoms among them, lowered it, and r²SCAN relaxed it to about zero stress. Such a glass can still settle further, and a deposited film can be more porous, less pure or crystalline.", "atoms_in_a_cell": {"C": 56, "Ta": 56}, "in_r²SCAN_without_spin": {"density_g_cm3": 13.17, "one_cell's_rough_bulk_modulus_GPa": 240, "states_at_the_Fermi_level_per_eV_and_atom": 0.29, "mean_Bader_charges_e": {"C": -1.66, "Ta": 1.66}}}, "over_the_voids": {"solution_energy_eV": {"count": 6, "mean": {"PBEsol": 0.0, "RPBE": 0.54}, "r²SCAN's_range": [-0.11, 1.6], "r²SCAN's_standard_error": 0.24, "methods'_agreement_beyond_0.05_eV": {"on_each_member's_sign": {"agree": 3, "disagree": 3}, "on_each_pair's_order": {"agree": 13, "disagree": 0, "too_close_to_tell": 2}}}, "barrier_eV": {"count": 6, "mean": {"PBEsol": 1.94, "RPBE": 1.77}, "r²SCAN's_range": [0.81], "r²SCAN's_standard_error": 0.54, "methods'_agreement_beyond_0.05_eV": {"on_each_member's_sign": {"agree": 6, "disagree": 0}, "on_each_pair's_order": {"agree": 14, "disagree": 1}}}, "top_over_the_element_eV": {"count": 6, "mean": {"RPBE": 2.31}, "r²SCAN's_range": [0.98], "methods'_agreement_beyond_0.05_eV": {"on_each_member's_sign": {"agree": 6, "disagree": 0}, "on_each_pair's_order": {"agree": 14, "disagree": 0, "too_close_to_tell": 1}}}}, "voids": [{"cell": 1, "doubts": ["Some of these results are doubtful; see the notes after them."], "solution_energy_eV": {"r²SCAN": -0.11, "RPBE": -0.06}, "barrier_eV": {"r²SCAN": 1.09, "PBEsol": 1.32, "RPBE": 1.05}, "top_over_the_element_eV": {"r²SCAN": 0.98, "PBEsol": 0.72, "RPBE": 0.99}, "end_over_start_eV": {"r²SCAN": 0.75, "PBEsol": 1.17, "RPBE": 0.82}, "log10_of_the_hop's_rate_per_s": {"100 °C": {"r²SCAN": -1.8, "PBEsol": -5.0, "RPBE": -1.3, "spread": 3.7}, "400 °C": {"r²SCAN": 5.0, "PBEsol": 3.2, "RPBE": 5.3, "spread": 2.1}}, "host_settled_by_eV": {"r²SCAN": 0.77}, "in_r²SCAN": {"start's_distance_from_the_void_Å": 0.6, "at_the_start": {"neighbours": {"C": {"count": 2, "shortest_Å": 2.09, "mean_Å": 2.19}, "Ta": {"count": 7, "shortest_Å": 2.69, "mean_Å": 2.84}}, "charge_e": 0.06, "volume_Å³": 15.3, "moment_μB": 0.0}, "host_atoms_displaced_over_1_Å_at_the_start": {"C": 2}, "rise_in_the_cell's_pressure_on_insertion_GPa": 0.46, "estimated_change_at_a_relaxed_volume_eV": {"solution_energy": -0.02, "barrier": -0.11}, "at_the_top": {"neighbours": {"C": {"count": 1, "shortest_Å": 2.09, "mean_Å": 2.09}, "Ta": {"count": 6, "shortest_Å": 2.51, "mean_Å": 2.82}}, "charge_e": -0.17, "volume_Å³": 17.2, "moment_μB": 0.0}, "moving_most_across_the_top": "the guest", "at_the_end": {"neighbours": {"C": {"count": 1, "shortest_Å": 2.02, "mean_Å": 2.02}, "Ta": {"count": 6, "shortest_Å": 2.51, "mean_Å": 2.76}}, "charge_e": -0.19, "volume_Å³": 16.9, "moment_μB": 0.0}, "jump_Å": 3.15, "neighbours_left_behind": 8, "other_atoms_that_moved_over_1_Å": ["Ta 1.1"], "band": [[0.0, 0.0], [0.2, 0.21], [0.3, 0.21], [0.4, 0.11], [0.4, 0.22], [0.4, 0.44], [0.8, 0.44], [1.5, 0.88], [2.2, 1.07], [2.9, 0.97], [3.1, 0.9]], "band's_warnings": ["neb_end_point"], "other_bands'_tops_eV": ["1.19", "2.07", "4.70 (unfinished)", "5.43 (unfinished)"], "moved_with_spin": false, "rise_in_the_cell's_pressure_from_start_to_top_GPa": 1.44}, "notes_on_the_results": {"doubts": ["The host settled by 0.8 eV around this guest, so its cell is no longer quite the one that other guests met."]}}, {"cell": 1, "barrier_eV": {"PBEsol": 1.72, "RPBE": 1.55}, "end_over_start_eV": {"PBEsol": 1.35, "RPBE": 1.36}, "log10_of_the_hop's_rate_per_s": {"100 °C": {"r²SCAN": -7.2, "PBEsol": -10.3, "RPBE": -8.0, "spread": 3.1}, "400 °C": {"r²SCAN": 2.0, "PBEsol": 0.3, "RPBE": 1.6, "spread": 1.7}}, "host_settled_in_another_run_by_eV": {"r²SCAN": 0.95}, "in_r²SCAN": {"start's_distance_from_the_void_Å": 0.4, "at_the_start": {"neighbours": {"C": {"count": 1, "shortest_Å": 2.24, "mean_Å": 2.24}, "Ta": {"count": 8, "shortest_Å": 2.65, "mean_Å": 2.96}}, "charge_e": 0.19, "volume_Å³": 14.7, "moment_μB": 0.0}, "host_atoms_displaced_over_1_Å_at_the_start": {"C": 4, "Ta": 1}, "rise_in_the_cell's_pressure_on_insertion_GPa": -0.13, "estimated_change_at_a_relaxed_volume_eV": {"solution_energy": 0.0, "barrier": -0.05}, "at_the_top": {"neighbours": {"C": {"count": 3, "shortest_Å": 1.98, "mean_Å": 2.0}, "Ta": {"count": 6, "shortest_Å": 2.58, "mean_Å": 2.92}}, "charge_e": 0.86, "volume_Å³": 11.3, "moment_μB": 0.0}, "moving_most_across_the_top": "Ta, 2.6 Å from the guest", "at_the_end": {"neighbours": {"C": {"count": 3, "shortest_Å": 2.01, "mean_Å": 2.07}, "Ta": {"count": 6, "shortest_Å": 2.76, "mean_Å": 2.92}}, "charge_e": 0.77, "volume_Å³": 12.4, "moment_μB": 0.0}, "jump_Å": 3.07, "neighbours_left_behind": 7, "other_atoms_that_moved_over_1_Å": ["Ta 1.5"], "band": [[0.0, 0.0], [0.6, 0.17], [1.1, 0.41], [1.6, 0.58], [2.1, 1.04], [2.5, 1.41], [2.8, 1.59], [3.0, 1.41], [3.1, 1.43]], "band's_warnings": ["neb_end_point"], "other_bands'_tops_eV": ["2.55 (unfinished)", "3.15 (unfinished)", "5.08 (unfinished)"], "moved_with_spin": false, "rise_in_the_cell's_pressure_from_start_to_top_GPa": 1.21}}, {"cell": 2, "solution_energy_eV": {"r²SCAN": 1.6, "PBEsol": 1.07, "RPBE": 1.63}, "barrier_eV": {"r²SCAN": 0.81, "RPBE": 0.68}, "top_over_the_element_eV": {"r²SCAN": 2.41, "PBEsol": 2.01, "RPBE": 2.31}, "end_over_start_eV": {"r²SCAN": -0.92, "PBEsol": -0.86, "RPBE": -0.9}, "log10_of_the_hop's_rate_per_s": {"100 °C": {"r²SCAN": 1.9, "PBEsol": 0.3, "RPBE": 3.7, "spread": 3.4}, "400 °C": {"r²SCAN": 7.1, "PBEsol": 6.2, "RPBE": 8.0, "spread": 1.8}}, "in_r²SCAN": {"start's_distance_from_the_void_Å": 0.8, "at_the_start": {"neighbours": {"C": {"count": 4, "shortest_Å": 2.01, "mean_Å": 2.21}, "Ta": {"count": 9, "shortest_Å": 2.61, "mean_Å": 2.86}}, "charge_e": 0.65, "volume_Å³": 11.0, "moment_μB": 0.0, "atoms_near": "C 0.52 1.90 0.39; C -0.46 -1.89 -1.01; C -0.76 -0.36 2.12; C -0.79 0.56 -2.15; Ta -1.36 -2.03 0.92; Ta 0.99 -0.83 -2.36; Ta 2.67 0.55 0.22; Ta 0.42 1.45 2.35; Ta 0.61 2.09 -1.75; Ta 1.14 -1.42 2.30; C -2.90 -0.69 0.19; Ta -2.22 -0.98 -1.76; Ta 1.41 -2.63 -0.32; C 2.35 0.84 -1.87; Ta -2.48 0.96 1.70; C 2.27 0.45 2.52; C 2.87 -1.79 1.02"}, "host_atoms_displaced_over_1_Å_at_the_start": {}, "rise_in_the_cell's_pressure_on_insertion_GPa": 0.93, "estimated_change_at_a_relaxed_volume_eV": {"solution_energy": -0.01, "barrier": -0.08}, "at_the_top": {"neighbours": {"C": {"count": 2, "shortest_Å": 2.1, "mean_Å": 2.16}, "Ta": {"count": 8, "shortest_Å": 2.66, "mean_Å": 2.93}}, "charge_e": 0.39, "volume_Å³": 13.9, "moment_μB": 0.0}, "moving_most_across_the_top": "C, 2.1 Å from the guest", "at_the_end": {"neighbours": {"C": {"count": 4, "shortest_Å": 2.05, "mean_Å": 2.16}, "Ta": {"count": 9, "shortest_Å": 2.6, "mean_Å": 2.87}}, "charge_e": 0.69, "volume_Å³": 11.0, "moment_μB": 0.0}, "jump_Å": 3.77, "neighbours_left_behind": 9, "other_atoms_that_moved_over_1_Å": [], "band": [[0.0, 0.0], [0.2, 0.16], [0.7, 0.81], [1.3, 0.22], [1.6, -1.07], [2.0, -1.14], [2.6, -1.12], [3.0, -0.27], [3.2, -0.32], [3.6, -0.88], [3.8, -0.94]], "band's_warnings": ["neb_end_point"], "other_bands'_tops_eV": ["0.82", "2.24"], "proposed_paths_that_gave_no_band": 2, "moved_with_spin": false, "rise_in_the_cell's_pressure_from_start_to_top_GPa": 1.41}}, {"cell": 2, "took_the_site_of_a_host_atom": "C", "doubts": ["Some of these results are doubtful; see the notes after them."], "solution_energy_eV": {"r²SCAN": 0.43, "PBEsol": -0.07}, "barrier_eV": {"PBEsol": 4.0, "RPBE": 3.6}, "top_over_the_element_eV": {"PBEsol": 3.93, "RPBE": 4.04}, "end_over_start_eV": {"PBEsol": 3.83, "RPBE": 3.54}, "log10_of_the_hop's_rate_per_s": {"100 °C": {"r²SCAN": -42.0, "PBEsol": -41.1, "RPBE": -35.7, "spread": 6.3}, "400 °C": {"r²SCAN": -17.3, "PBEsol": -16.8, "RPBE": -13.8, "spread": 3.5}}, "in_r²SCAN": {"start's_distance_from_the_void_Å": 3.2, "at_the_start": {"neighbours": {"C": {"count": 2, "shortest_Å": 2.03, "mean_Å": 2.2}, "Ta": {"count": 6, "shortest_Å": 2.65, "mean_Å": 2.81}}, "charge_e": 0.24, "volume_Å³": 15.4, "moment_μB": 0.0}, "host_atoms_displaced_over_1_Å_at_the_start": {"C": 3, "Ta": 1}, "rise_in_the_cell's_pressure_on_insertion_GPa": 1.74, "estimated_change_at_a_relaxed_volume_eV": {"solution_energy": -0.05, "barrier": -0.35}, "at_the_top": {"neighbours": {"C": {"count": 1, "shortest_Å": 2.09, "mean_Å": 2.09}, "Ta": {"count": 5, "shortest_Å": 2.41, "mean_Å": 2.77}}, "charge_e": 0.09, "volume_Å³": 17.6, "moment_μB": 0.0}, "moving_most_across_the_top": "the guest", "at_the_end": {"neighbours": {"C": {"count": 1, "shortest_Å": 2.0, "mean_Å": 2.0}, "Ta": {"count": 8, "shortest_Å": 2.47, "mean_Å": 2.88}}, "charge_e": 0.14, "volume_Å³": 15.6, "moment_μB": 0.0}, "jump_Å": 3.23, "neighbours_left_behind": 6, "other_atoms_that_moved_over_1_Å": ["C 1.3"], "band": [[0.0, 0.0], [0.1, 0.82], [0.5, 1.29], [1.0, 1.44], [1.6, 1.74], [1.9, 2.39], [2.0, 3.22], [2.0, 3.82], [2.4, 4.01], [2.9, 3.96], [3.2, 3.93]], "other_bands'_tops_eV": ["2.03 (unfinished)"], "proposed_paths_that_gave_no_band": 2, "moved_with_spin": false, "rise_in_the_cell's_pressure_from_start_to_top_GPa": 3.08}, "notes_on_the_results": {"doubts": ["Another band, which didn't settle, lay lower."]}}, {"cell": 3, "doubts": ["Some of these results are doubtful; see the notes after them."], "log10_of_the_hop's_rate_per_s": {"100 °C": {"r²SCAN": 0.4, "PBEsol": 3.5, "RPBE": 0.8, "spread": 3.1}, "400 °C": {"r²SCAN": 6.2, "PBEsol": 8.0, "RPBE": 6.5, "spread": 1.8}}, "in_r²SCAN": {"start's_distance_from_the_void_Å": 0.3, "at_the_start": {"neighbours": {"C": {"count": 3, "shortest_Å": 2.1, "mean_Å": 2.22}, "Ta": {"count": 9, "shortest_Å": 2.78, "mean_Å": 3.02}}, "charge_e": 0.56, "volume_Å³": 13.1, "moment_μB": 0.0, "atoms_near": "C 1.88 0.64 -0.69; C 0.84 -1.52 1.41; C -1.76 -1.52 -0.02; C -2.17 -1.14 -1.28; Ta -0.88 2.32 1.24; C -0.07 0.43 -2.77; Ta -1.88 1.15 -1.82; C -1.28 0.59 2.50; Ta 2.69 -0.89 0.54; Ta 0.87 0.08 2.90; Ta -1.21 -2.11 1.82; Ta 1.77 -0.49 -2.52; Ta 0.64 -3.07 -0.18; Ta 1.11 2.24 -1.95; Ta 2.16 2.27 0.69; C -2.64 1.91 0.05; C 0.40 3.52 -0.24; C 2.39 -2.35 -1.19"}, "host_atoms_displaced_over_1_Å_at_the_start": {}, "rise_in_the_cell's_pressure_on_insertion_GPa": 0.69, "estimated_change_at_a_relaxed_volume_eV": {"solution_energy": -0.01, "barrier": 0.01}, "at_the_top": {"neighbours": {"C": {"count": 3, "shortest_Å": 2.15, "mean_Å": 2.22}, "Ta": {"count": 7, "shortest_Å": 2.74, "mean_Å": 2.94}}, "charge_e": 0.44, "volume_Å³": 13.9, "moment_μB": 0.0, "atoms_near": "C 1.92 0.96 -0.11; C 0.09 0.60 -2.12; C -2.27 0.36 0.11; C 1.09 -1.23 1.98; Ta -1.69 1.57 -1.48; Ta 0.83 -2.65 0.28; Ta -1.08 -1.45 2.15; Ta 2.00 -0.21 -2.01; C -2.82 -0.56 0.94; Ta -0.86 -1.22 -2.73; Ta 2.90 -0.52 1.04; Ta 1.25 2.51 -1.41; C -1.00 0.87 2.87; C -2.43 2.28 0.48; C 2.63 -1.99 -0.72; Ta -0.73 2.86 1.70; C -0.25 -3.08 -1.61; Ta 1.09 0.41 3.39"}, "moving_most_across_the_top": "C, 2.3 Å from the guest", "at_the_end": {"neighbours": {"C": {"count": 1, "shortest_Å": 2.05, "mean_Å": 2.05}, "Ta": {"count": 6, "shortest_Å": 2.78, "mean_Å": 2.88}}, "charge_e": 0.03, "volume_Å³": 17.4, "moment_μB": 0.0}, "jump_Å": 2.03, "neighbours_left_behind": 8, "other_atoms_that_moved_over_1_Å": ["C 2.5", "C 2.0"], "band": [[0.0, 0.0], [0.1, 0.5], [0.3, 0.57], [0.4, 0.63], [0.6, 0.93], [0.5, 0.33], [0.5, 0.23], [0.3, 0.54], [0.4, 0.3], [1.1, 0.4], [2.0, -0.05]], "other_bands'_tops_eV": ["1.53 (unfinished)", "3.62 (unfinished)", "6.20 (unfinished)"], "moved_with_spin": false, "rise_in_the_cell's_pressure_from_start_to_top_GPa": -0.67}, "notes_on_the_results": {"doubts": ["The motion across the top is chiefly that of other atoms, so the barrier of the hopping atom's own step may differ."]}}, {"cell": 3, "solution_energy_eV": {"r²SCAN": 0.07, "PBEsol": -0.25, "RPBE": 0.22}, "barrier_eV": {"r²SCAN": 3.01, "PBEsol": 2.95, "RPBE": 2.88}, "top_over_the_element_eV": {"r²SCAN": 3.08, "PBEsol": 2.7, "RPBE": 3.09}, "end_over_start_eV": {"RPBE": 1.86}, "log10_of_the_hop's_rate_per_s": {"100 °C": {"r²SCAN": -27.8, "PBEsol": -27.0, "RPBE": -25.9, "spread": 1.9}, "400 °C": {"r²SCAN": -9.4, "PBEsol": -8.9, "RPBE": -8.4, "spread": 1.0}}, "in_r²SCAN": {"start's_distance_from_the_void_Å": 0.6, "at_the_start": {"neighbours": {"C": {"count": 3, "shortest_Å": 2.12, "mean_Å": 2.16}, "Ta": {"count": 7, "shortest_Å": 2.65, "mean_Å": 2.85}}, "charge_e": 0.29, "volume_Å³": 12.8, "moment_μB": 0.0}, "host_atoms_displaced_over_1_Å_at_the_start": {}, "rise_in_the_cell's_pressure_on_insertion_GPa": 1.03, "estimated_change_at_a_relaxed_volume_eV": {"solution_energy": -0.02, "barrier": -0.07}, "at_the_top": {"neighbours": {"C": {"count": 4, "shortest_Å": 1.87, "mean_Å": 1.95}, "Ta": {"count": 5, "shortest_Å": 2.58, "mean_Å": 2.84}}, "charge_e": 0.97, "volume_Å³": 10.5, "moment_μB": 0.0, "atoms_near": "C -1.87 0.04 -0.01; C 1.79 0.59 -0.49; C 1.79 -0.30 0.73; C -1.41 -1.09 0.97; Ta 0.44 2.35 -0.99; Ta 0.57 -1.90 1.71; Ta -1.69 0.43 -2.08; C 0.27 -1.80 -2.22; Ta 2.34 -1.54 -1.16; C -0.20 -0.63 -2.97; Ta -0.51 -3.15 -0.62; Ta -2.70 1.72 1.06; Ta 2.76 1.71 1.05; C -1.25 3.33 0.12"}, "moving_most_across_the_top": "the guest", "at_the_end": {"neighbours": {"C": {"count": 5, "shortest_Å": 1.96, "mean_Å": 2.12}, "Ta": {"count": 6, "shortest_Å": 2.62, "mean_Å": 2.8}}, "charge_e": 0.85, "volume_Å³": 9.7, "moment_μB": 0.0}, "jump_Å": 2.54, "neighbours_left_behind": 5, "other_atoms_that_moved_over_1_Å": [], "band": [[0.0, 0.0], [0.5, 0.46], [1.1, 1.9], [1.7, 3.06], [2.2, 2.56], [2.5, 2.03], [2.5, 1.82]], "other_bands'_tops_eV": ["3.06", "3.59 (unfinished)", "4.07 (unfinished)"], "moved_with_spin": false, "rise_in_the_cell's_pressure_from_start_to_top_GPa": 1.15}}], "run_times": ["a search for paths on the learned potential PET-MAD-S 1.6 (113 atoms): 3,198 s on 16 vCPUs (Intel Xeon).", "r²SCAN relaxations and elastic bands in our DFT code, for a guest in a void, 14 runs (113 atoms): 20 to 141 s each on one H100.", "searches for saddles and their ends with a learned potential, and not DFT, 7 runs (113 atoms): 24 to 167 s each on one shared H100.", "searches for lower electronic states, and single points in r²SCAN, PBEsol and RPBE, in our DFT code, 9 runs (112 to 113 atoms): 33 to 112 s each on one H100.", "a search for paths on the learned potential PET-MAD-S 1.6 (113 atoms): 4,687 s on 4 vCPUs (AMD EPYC).", "r²SCAN relaxation of an element's crystal in our DFT code (4 atoms): 23 s on 8 vCPUs (AMD EPYC).", "PBEsol relaxation of an element's crystal in our DFT code (4 atoms): 18 s on 8 vCPUs (AMD EPYC).", "RPBE relaxation of an element's crystal in our DFT code (4 atoms): 18 s on 8 vCPUs (AMD EPYC).", "searches for lower electronic states, and single points in r²SCAN, PBEsol and RPBE, in our DFT code, 2 runs (112 atoms): 33 to 38 s each on one H200."]}